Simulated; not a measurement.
{"formula": "Hg2ZnS3", "space_group": "Cmc2_1", "property": "doping limits", "method": {"name": "r²SCAN supercells of the charged native defects, at one k-point, corrected for their size, and set against HSE06's band edges", "program": "VASP 6.6.1, with our DFT code for the band edges and the permittivity, and pydefect 0.10.1 for the correction", "known_error": "Where two crystals' limits differed by 0.75 eV or more, the one with the lower value had reached the higher measured carrier density in 26 of 26 p-type pairs, mostly against three oxides, and 36 of 47 n-type ones, and in wide gaps the limits can be too hopeful by 0.7 eV or more."}, "notes": ["The limits are from vacancies of Hg, Zn and S; interstitial Hg, Zn and S; the antisites S on Hg, S on Zn, Hg on S and Zn on S. Net charges are in brackets, with any spin. With its electrons paired, each is taken at its usual charges, or, if it has none, at growing charges of both signs, up to one that is too great for it, and beyond 4 only as far as its ions' full charges lead. Unpaired electrons are tried where one of those states has a level for them. A listed state needn't be the defect's stable one anywhere in the gap, and at a high charge may include carriers that the host traps beside it. The supercell has 48 atoms, and its images lie 9.7 Å apart. There, at one mean-value k-point, away from Γ, VASP relaxed 62 defect structures with PBEsol, and then, with r²SCAN, each defect's best at each charge that it held. A relaxation stops, often at its first step in the second functional, once it is predicted to gain under 4 meV more in the first or 8 meV in the second, and that gain is counted. One that runs out of steps may have up to 50 meV left. The size correction (after Kumagai and Oba) uses a static permittivity of 15.1 to 16.4 by axis.", "A limit is the Fermi level at which the first of these native defects costs nothing, and says nothing of whether a dopant dissolves or is shallow."], "caution": "Some of these results are doubtful; see the notes after them.", "structure": {"cell": {"a": 12.163, "b": 7.035, "c": 6.626}, "sites": [["Hg", "8b", 0.1621, 0.1712, 0], ["Zn", "4a", 0, 0.3397, 0.4985], ["S", "4a", 0, 0.3579, 0.8524], ["S", "8b", 0.1558, 0.1774, 0.3876]], "relaxed_in": "r²SCAN", "starting_structure": "a calculated one from the Alexandria database"}, "values": {"host_band_gap_eV": 1.26, "p_type_limit_above_valence_band_eV": null, "n_type_limit_below_conduction_band_eV": -0.48, "growth_for_these_limits": "the best for each doping"}, "ground_state": {"method": "r²SCAN", "program": "our DFT code", "energy_above_hull_meV_per_atom": 27, "magnetic_order": "none"}, "notes_on_the_results": {"notes": ["Aligned by the mean electrostatic potential, HSE06's valence-band top lies 0.38 eV below r²SCAN's, and its conduction-band bottom 0.24 eV above r²SCAN's, whose gap is 0.64 eV with the supercell's settings. These values leave out spin–orbit coupling, which narrows the ground state's gap by 0.02 eV. The chemical potentials are bounded by the crystal's competing phases, calculated in our DFT code with r²SCAN at 0 K. Any lower form of its own formula is ignored. These energies put the crystal 27 meV per atom above its competing phases of other formulas, which is within the functional's error, so it is taken as level with them, which narrows the chemical potentials' range or fixes them.", "p-type limit: not settled, since the whole cell rearranged around Zn on S (4+), which might pin first. The structures that did settle put it at 0.00 eV or more, counted from the valence-band top into the gap. Only with the Fermi level at that value would the S vacancy (2+) cost nothing. This is with chemical potentials, counted from the elements at 0 K, of −0.48 eV for Hg, −1.96 eV for Zn and 0.00 eV for S, in equilibrium with elemental S, solid HgS from the Materials Project and solid ZnS from the Materials Project.", "In that growth, with the Fermi level at the valence-band top, the formation energies, in the order in which the donors would pin it, are 0.00 eV for the S vacancy (2+), 0.14 eV for Hg on S (2+), 0.24 eV for interstitial Zn (2+), 0.29 eV for interstitial Hg (2+), 0.48 eV for S on Zn (3+, spin 1/2), 0.80 eV for S on Zn (4+), 0.58 eV for S on Zn (2+), 0.87 eV for S on Hg (2+), 1.86 eV for Zn on S (2+), 1.07 eV for S on Zn (+, spin 1/2), 1.08 eV for S on Hg (+, spin 1/2) and 1.60 eV for interstitial Hg (+, spin 1/2). Where a defect costs more at a greater charge, by these energies it never takes that charge with the Fermi level in the gap. Around the S vacancy (2+), its nearest Zn (at first 2.33 Å away) moves about 0.6 Å outwards, and its 3 nearest Hg (at first 2.57 Å away) move about 0.6 Å outwards.", "n-type limit: −0.48 eV, counted from the conduction-band bottom into the gap, and so inside the band. Only with the Fermi level there would the Hg vacancy (2−) and the Zn vacancy (2−) cost nothing. This is with chemical potentials, counted from the elements at 0 K, of 0.00 eV for Hg, −1.48 eV for Zn and −0.48 eV for S, in equilibrium with elemental Hg, solid HgS from the Materials Project and solid ZnS from the Materials Project.", "In that growth, with the Fermi level at the conduction-band bottom, the formation energies, in the order in which the acceptors would pin it, are 0.96 eV for the Hg vacancy (2−), 0.96 eV for the Zn vacancy (2−), 1.89 eV for the S vacancy (2−), 5.76 eV for Hg on S (4−), 3.10 eV for Hg on S (2−), 1.63 eV for the S vacancy (−, spin 1/2), 3.72 eV for interstitial S (2−), 2.03 eV for the Zn vacancy (−, spin 1/2), 4.43 eV for Zn on S (2−), 2.68 eV for Hg on S (−, spin 1/2) and 3.85 eV for Zn on S (−, spin 1/2). Where a defect costs more at a greater charge, by these energies it never takes that charge with the Fermi level in the gap. For Zn on S (4−) there is only a rough estimate from PBEsol, by which it would pin the Fermi level later. Around the Hg vacancy (2−), its 4 nearest S (at first 2.57 Å away) move about 0.2 Å inwards.", "S on Hg (4+), S on Hg (3+), Hg on S (4+), Hg on S (3+) and the Hg vacancy (−) are left out, since each doesn't hold that charge here, and takes electrons from the valence band or from distant atoms. Interstitial S (−) and Hg on S (3−) are left out, since each doesn't hold that charge here, and gives electrons to the conduction band or to distant atoms. Whether a defect holds a charge was tested only in PBEsol or r²SCAN, so a state that is left out might be held with the Fermi level between r²SCAN's band edge and HSE06's. The n-type limit lies beyond r²SCAN's own band edge, so such a state could pin the Fermi level sooner. A hole or an electron in a wide orbital that is made of a band's own states is taken to move with that band's edge from r²SCAN to HSE06. The formation energies above include that change, which is 0.38 eV for the Zn vacancy (−, spin 1/2).", "The remaining notes are on the crystal's structure and ground state.", "Without spin–orbit coupling, a narrow gap in r²SCAN of a compound of Sb, Te, Hg or Tl can be too wide as well as too narrow."]}, "run_times": {"this_property": ["Our DFT code, r²SCAN single point (12 atoms, 36 k-points): 11 s on 4 vCPUs (AMD EPYC).", "Our DFT code, HSE06 single point (12 atoms, 64 k-points): 1.7 min on 16 vCPUs (AMD EPYC).", "Our DFT code, r²SCAN single point with band energies (12 atoms, 64 k-points, bands at 4 k-points): 15 s on 4 vCPUs (AMD EPYC).", "Our DFT code, r²SCAN DFPT Γ-point phonons, permittivity and Born charges with their ground state (12 atoms, 126 k-points, further k-points of its own for the field's response): 1.8 min on 16 vCPUs (AMD EPYC).", "pydefect, finite-size charge corrections, 86 runs: 1 to 4 s each on 4 vCPUs, summing to 3.4 min.", "Its runs, timed or not, include those on the perfect crystal, and any on an element, but not those behind its hull of competing phases."]}}